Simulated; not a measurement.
{"formula": "MgCoIr", "space_group": "Imma", "property": "optical response and colour of a metal", "method": {"name": "r²SCAN", "program": "dft", "known_error": "In our tests on 21 metals, its reflectance near 633 nm missed the measured one by 4 percentage points in the median, but by 19 to 28 in copper, TiN and AuAl₂, and in an earlier test by 38 in VN."}, "notes": ["The spectrum is that of independent particles, without local fields or spin–orbit coupling. The free electrons' damping isn't calculated, but taken as 0.1 eV. The transitions between bands are smeared by 0.1 eV, and their lifetimes, which would smooth peaks and dips, are left out.", "A reflectance is a flat surface's at normal incidence, and the colour is that of its mirror reflection in daylight. They and ε are means over polarisations. The film is free-standing and has that mean ε, and the sunlight is AM1.5G. The sphere is far smaller than the wavelength, and a value for a range is a mean over photon energy.", "These are the figures of the magnetic order that is given, and can change much with that order. The plasma energy and colour can be far off if the moments are false.", "The lowest plasmon is taken as the first energy at which ε₁ rises through zero with an ε₂ under 2, or under 5 if that zero is sharp. The strongest peak of energy loss can lie far higher. Over 8 eV ε₁ often grazes zero, so the plasmon can be many eV wide, and another zero could have counted. Its energy hasn't been tested against measurement.", "The remaining notes are on the crystal's structure and ground state.", "r²SCAN puts the magnetic metals Cr, Fe and Co too low in energy beside many of their compounds, so one that has been made can seem unstable, most of all where that element is among its competing phases.", "r²SCAN can give a metal moments that are too large, or that the real one lacks, and can choose the wrong order."], "values": {"unscreened_plasma_energy_of_free_electrons_eV": 4.81, "least_unscreened_plasma_energy_over_polarisations_eV": 4.02, "polarisation_of_plasmon_and_onset": "along c", "lowest_plasmon_eV": 13.0, "interband_onset_eV": null, "reflectance_percent": {"450 nm": 60, "550 nm": 62, "633 nm": 61, "650 nm": 61}, "permittivity_at_633_nm": {"ε1": -4.6, "ε2": 26}, "interband_ε2": {"0.5 eV": 47, "0.75 eV": 33, "1 eV": 31, "1.25 eV": 37, "1.5 eV": 34, "2 eV": 25, "3 eV": 12, "5 eV": 6.5}, "plasmonic_quality_−ε1/ε2_at_633_nm": 0.18, "colour_CIELAB": {"L*": 83, "a*": -1, "b*": 1, "C*": 2}, "sunlight_absorbed_by_an_opaque_piece_percent": 37, "daylight_through_a_10_nm_film_percent": 18, "width_of_hyperbolic_range_eV": 0.0, "absorption_of_a_small_sphere_in_water_um2_per_um3": {"400 to 700 nm": 14, "700 to 1350 nm": 4.2}, "mean_interband_ε2_from_800_to_2500_nm": 35}, "structure": {"cell": {"a": 4.929, "b": 5.309, "c": 6.791}, "sites": [["Mg", "4e", 0, 0.25, 0.6274], ["Co", "4c", 0.25, 0.25, 0.25], ["Ir", "4a", 0, 0, 0]], "relaxed_in": "r²SCAN", "starting_structure": "a calculated one from the Alexandria database"}, "ground_state": {"method": "r²SCAN", "program": "dft", "energy_above_hull_meV_per_atom": 78, "magnetic_order": "antiferromagnetic"}, "notes_on_the_results": {"notes": ["The free electrons' plasma energy is 4.81 eV (4.0 along a, 5.0 along b and 5.3 along c). The plasmon is given for light polarised along c, where the crystal conducts best. That polarisation's ε₁ first rises through zero at 0.99 eV, but with an ε₂ of 33 that is too damped to count as a plasmon. The lowest zero that is sharp, or has little loss, is the plasmon at 13.00 eV.", "Up to 8 eV, the mean ε₂ of the transitions between bands has a local peak of 37 at 1.3 eV. For light polarised along c, the ε₂ of the transitions between bands is already over 1 at 0.3 eV, the lowest energy that is looked at, so no onset is given. A clear window, in which it stays under 1 just above the plasmon, is looked for only where the plasmon lies under 5 eV.", "At 633 nm, by axis, ε is 2.4 + 25i along a, −7.7 + 27i along b and −8.4 + 26i along c. Depending on the polarisation, it reflects 55% along a, 64% along b and 64% along c, a contrast of 9 points.", "The absorption of a small sphere of it in water has no strong, clear peak between 0.5 and 5 eV, but rises to 72 μm² per μm³ by 5 eV. The sphere's plasmon needs ε₁ near −3.5 and a small ε₂.", "From 1.29 eV to 2.20 eV, ε₁ is negative for one polarisation and positive for another, and that is the widest of several such stretches. But to count as hyperbolic it has to be larger in size than ε₂ in both, and no such range is 0.05 eV wide. Within that stretch it comes nearest at 1.68 eV, where ε is 2.5 + 26i along a, −7.6 + 32i along b and −9.6 + 32i along c."]}, "run_times": {"this_property": ["r²SCAN single point with independent-particle optics (6 atoms, 10×10×10 k-mesh, 94 bands, k·p interpolation between the k-points, spin-polarised): 83 s on 16 vCPUs (AMD EPYC)."]}}